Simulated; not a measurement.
{"formula": "Na2Cd3Si3O10", "space_group": "C2/c", "property": "relaxed structure and formation energy", "method": {"name": "r²SCAN", "program": "dft", "known_error": "On oxides and halides in our tests, it missed measured formation enthalpies by 0.07 eV per atom and volumes by 1% on average. Its competing phases and elements may have used any of our builds. Put on one zero, their energies agreed within 0.13 meV per atom in nine of ten, but about one magnetic run in fifty ended in another state."}, "notes": ["A learned potential took the relaxation's first steps, and DFT finished it. No distortion of lower symmetry was looked for, except any that an order of spins or orbitals brings, so the crystal may be unstable against one.", "The hull is built from a list of measured and predicted phases of these elements, in the same method. Most of those were relaxed by a learned potential and then loosely by DFT, which in a few left the potential's cell as it was.", "A label such as Cd1 counts that element's sites, in the structure's order.", "The formation energy is relative to bcc Na, hcp Cd, diamond Si and O₂ molecules.", "Our list of phases has no other structure of this formula, so none was compared.", "The gap in r²SCAN is typically 20 to 30% too narrow, by our tests."], "structure": {"cell": {"a": 16.522, "b": 5.11, "c": 10.98, "beta": 93.81}, "sites": [["Na", "8f", 0.0465, 0.2385, 0.9676], ["Cd", "4c", 0.25, 0.25, 0], ["Cd", "8f", 0.1577, 0.2148, 0.7063], ["Si", "4e", 0, 0.185, 0.25], ["Si", "8f", 0.1506, 0.3091, 0.3991], ["O", "8f", 0.0461, 0.0165, 0.1518], ["O", "8f", 0.0625, 0.3923, 0.3263], ["O", "8f", 0.1475, 0.4415, 0.5332], ["O", "8f", 0.1569, 0.0061, 0.8966], ["O", "8f", 0.2206, 0.4656, 0.3293]], "relaxed_in": "r²SCAN", "before_relaxation": {"source": "a measured one from the Crystallography Open Database", "space_group": "C2/c", "cell": {"a": 16.426, "b": 5.086, "c": 10.958, "beta": 94.2}, "sites": [["Na", "8f", 0.0461, 0.2398, 0.9692], ["Cd", "4c", 0.25, 0.25, 0], ["Cd", "8f", 0.1586, 0.2166, 0.707], ["Si", "4e", 0, 0.1823, 0.25], ["Si", "8f", 0.1517, 0.3085, 0.4007], ["O", "8f", 0.0472, 0.0133, 0.1541], ["O", "8f", 0.0626, 0.3913, 0.3275], ["O", "8f", 0.1493, 0.4423, 0.5343], ["O", "8f", 0.1588, 0.0073, 0.8975], ["O", "8f", 0.2212, 0.4672, 0.3313]]}}, "values": {"formation_energy_eV_per_atom": -2.329, "energy_above_hull_meV_per_atom": 0, "cohesive_energy_eV_per_atom": 4.98, "band_gap_eV": 3.16, "gap_is_direct": true, "least_direct_gap_eV": 3.16, "density_g_per_cm3": 4.51, "volume_Å3_per_atom": 12.85, "magnetic_order": "none", "dimensions_of_bonding": 3, "is_polar": false, "nearest_neighbours_Å": {"Si–O": 1.61, "Cd–O": 2.22, "Na–O": 2.32}, "neighbours": {"Na": "6 O (5 at 2.32 to 2.47 and 1 at 3.09 Å), 1 Na at 2.99 Å and 1 Si at 3.01 Å [1 more O at 3.37 Å]", "Cd1": "6 O (2 at 2.23, 2 at 2.36 and 2 at 2.40 Å)", "Cd2": "6 O (5 at 2.22 to 2.35 and 1 at 2.92 Å)", "Si1 and Si2": "4 O at 1.61 to 1.67 Å [SiO₄ tetrahedron, angles 101 to 116°]", "O1": "1 Si at 1.61 Å, 1 Cd at 2.24 Å and 2 Na at 2.32 and 2.34 Å", "O2": "2 Si at 1.67 Å (125° apart), 2 Na at 2.47 and 3.09 Å and 1 Cd at 2.92 Å", "O3 and O4": "1 Si at 1.61 to 1.63 Å, 2 Cd at 2.22 to 2.36 Å and 1 Na at 2.35 to 2.41 Å", "O5": "1 Si at 1.64 Å and 3 Cd (1 at 2.27, 1 at 2.32 and 1 at 2.40 Å)"}, "shortest_distances_of_other_pairs_Å": {"Si–Si": 2.96, "Cd–Si": 2.96, "Na–Cd": 3.36, "Cd–Cd": 3.48}, "lowest_mixture_of_other_formulas": [{"formula": "Cd2SiO4", "space_group": "Fddd", "share_of_atoms": 0.486, "formation_energy_eV_per_atom": -2.073, "structure_is_from": "the Materials Project"}, {"formula": "Na4Cd2Si3O10", "space_group": "C2/c", "share_of_atoms": 0.264, "formation_energy_eV_per_atom": -2.382, "structure_is_from": "the Materials Project"}, {"formula": "Na2Si2O5", "space_group": "P2_1/c", "share_of_atoms": 0.25, "formation_energy_eV_per_atom": -2.728, "structure_is_from": "the Materials Project"}], "energy_above_that_mixture_meV_per_atom": -11}, "measured": ["Measured at an unlisted temperature: a = 16.426 Å, b = 5.086 Å, c = 10.958 Å and β = 94.20° (Doklady Akademii Nauk SSSR 236, 866, 1977; COD 1530770). The relaxed volume is 1.3% larger. In the measured cell, the relaxed fractional coordinates put every atom within 0.04 Å of its measured place.", "Measured: volume 12.68 Å³/atom (diffraction).", "Measured: volume 12.45 Å³/atom (diffraction)."], "notes_on_the_results": {"notes": ["Through its 6 O, Na shares edges with 2 Na, 2 Cd and 2 Si, and corners with 4 Cd and 4 Si. Through its 6 O, Cd1 shares edges with 2 Na, 2 Cd and 2 Si, and corners with 4 Cd (Cd–O–Cd 104 to 118°) and 2 Si. Through its 6 O, Cd2 shares edges with 1 Na, 1 Cd and 1 Si, and corners with 4 Na, 4 Cd (Cd–O–Cd 104 to 124°) and 5 Si. Through its 4 O, Si1 shares edges with 2 Na, and corners with 4 Na, 4 Cd and 2 Si (Si–O–Si 125°). Through its 4 O, Si2 shares edges with 1 Na and 2 Cd, and corners with 2 Na, 4 Cd and 1 Si (Si–O–Si 125°).", "The relaxed crystal is itself among the listed phases, one from the Materials Project, and the Materials Project or the COD lists a sample in its space group.", "No moments survive from a start with parallel spins.", "The band gap is direct, at Γ. The valence bands are as high at the zone-boundary point k = (1, 0, 0), to within 0.01 eV. Here k is in the reciprocal axes of the conventional cell."]}, "run_times": {"relaxation_and_ground_state": ["The learned potential PET-MAD, first guess at the structure, which DFT may not use (36 atoms): 16 s on 4 vCPUs (AMD EPYC).", "r²SCAN single point, 2 runs (36 atoms): 13 s (24 k-points, spin-polarised) and 17 s (96 k-points) on 16 vCPUs.", "r²SCAN relaxation (36 atoms, 24 k-points, 4 steps): 13 s on 16 vCPUs (AMD EPYC).", "r²SCAN single point with band energies, 2 runs (36 atoms, 24 k-points): 11 s (bands at 10 k-points) and 14 s (bands at 63 k-points) on 16 vCPUs (AMD EPYC).", "Together these used 19 vCPU-minutes."]}}